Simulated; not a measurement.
{"formula": "BeS", "space_group": "P6_3mc", "property": "large polarons", "method": {"name": "r²SCAN, by Fröhlich's model and Feynman's solution of it, from the band masses, the Born charges and the vibrations at Γ", "program": "dft", "known_error": "In our tests on six simple semiconductors and halides, the electrons' coupling lay within 20% of the value that follows from measurements in five (listed by Devreese, arXiv:cond-mat/0004497) and was half of it in CuCl (whose measured phonon we took from memory), and holes, edges of d or f bands and compounds of Pb, Bi or Po weren't tested."}, "notes": ["Masses are in electron masses, at the polar phonons' energy from each band edge, and α is the Fröhlich coupling. The model leaves out short-range forces, which can trap a carrier whatever its α.", "The remaining notes are on the crystal's structure and ground state.", "The gap in r²SCAN is typically 20 to 30% too narrow, by our tests."], "structure": {"cell": {"a": 3.442, "c": 39.393}, "sites": [["Be", "2a", 0, 0, 0], ["Be", "2a", 0, 0, 0.2141], ["Be", "2b", "1/3", "2/3", 0.0714], ["Be", "2b", "1/3", "2/3", 0.2855], ["Be", "2b", "1/3", "2/3", 0.4286], ["Be", "2b", "1/3", "2/3", 0.6428], ["Be", "2b", "1/3", "2/3", 0.857], ["S", "2a", 0, 0, 0.0535], ["S", "2a", 0, 0, 0.2677], ["S", "2b", "1/3", "2/3", 0.1249], ["S", "2b", "1/3", "2/3", 0.339], ["S", "2b", "1/3", "2/3", 0.4821], ["S", "2b", "1/3", "2/3", 0.6963], ["S", "2b", "1/3", "2/3", 0.9107]], "relaxed_in": "r²SCAN", "starting_structure": "a guess, made by putting other elements into another crystal's structure, and relaxing or resizing it with learned potentials"}, "values": {"electron_frohlich_coupling": 0.564, "electron_polaron_binding_meV": 47, "electron_polaron_mass_m_e": 0.61, "hole_frohlich_coupling": 0.856, "hole_polaron_binding_meV": 72, "hole_polaron_mass_m_e": 1.5, "mean_longitudinal_polar_phonon_meV": 83}, "ground_state": {"method": "r²SCAN", "program": "dft", "energy_above_hull_meV_per_atom": 0, "magnetic_order": "none"}, "notes_on_the_results": {"notes": ["ε∞ is 4.95 and ε₀ is 7.06, and 1/ε∞ − 1/ε₀, as a mean over directions, is 0.0605. The longitudinal polar modes that screen most lie at about 83 meV.", "Electrons, at M: the conductivity mass is 0.55, and α uses ⟨√m⟩² = 0.53. Summed over the polar modes, α is 0.56, and with a mean phonon of 83 meV the length √(ħ/2mω) is 9.3 Å. The polaron is bound by 47.4 meV, and its mass is 0.61. With the band's anisotropy, the coupling adds to the polaron's mass, to first order, as α = 0.62 would in a round band. By direction and band, the masses run from about 0.29 to 0.95 or more, so one mass stands for them only roughly.", "Holes, at Γ: the conductivity mass is 1.3, and α uses ⟨√m⟩² = 1.2, over 3 bands. Summed over the polar modes, α is 0.86, and with a mean phonon of 83 meV the length √(ħ/2mω) is 6.1 Å. The polaron is bound by 72.2 meV, and its mass is 1.5. By direction and band, the masses run from about 0.28 to 2.0 or more, so one mass stands for them only roughly. The band is no ellipsoid, and by a rough estimate its warping could change the polaron's mass by a tenth to a fifth.", "Each band within 0.12 eV of an edge is calculated out to 0.4 Å⁻¹ from it, and interpolated smoothly between the calculated directions. The conductivity mass is from the carriers' mean squared speed in those bands, by Boltzmann's weights. Their kT is set to two fifths of the phonons' energy, so that a parabolic band's current would be carried at that energy.", "For the coupling and the range of masses, a band is taken as a parabola in each direction, which understates α and the polaron's mass where it flattens further out. Where it doesn't reach the phonons' energy, the parabola is fitted where it comes nearest to that, and is rough. In the coupling, a split-off band counts by its Boltzmann factor at 300 K, or is left out if it's over 0.04 eV away and flat in some direction. A polaron's mass is the conductivity mass times the factor that Feynman's whole solution gives for the ellipsoid that best fits its band."]}, "run_times": {"this_property": ["r²SCAN DFPT Γ-point phonons, permittivity and Born charges with their ground state (28 atoms, 49 k-points, further k-points of its own for the field's response): 84 s on 16 vCPUs (AMD EPYC).", "r²SCAN single point with band energies, 2 runs (28 atoms, 49 k-points): 18 s (bands at 49 k-points) and 21 s (bands at 42 k-points) on 16 vCPUs (AMD EPYC).", "r²SCAN single point with band energies (28 atoms, 49 k-points, bands at 169 k-points): 80 s on 4 vCPUs (Intel Xeon).", "Together these used 38 vCPU-minutes."]}}